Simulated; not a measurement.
{"formula": "Ba2CuSi", "space_group": "Amm2", "property": "electric field gradients and quadrupole couplings", "method": {"name": "r²SCAN", "program": "dft", "known_error": "In our tests on 74 crystals, 83 quadrupole couplings of various elements lay typically 10% from the measured ones, and within 25% four times in five, though small ones can be far off."}, "notes": ["The gradients are for atoms at rest. Vzz is the tensor's principal value of largest size. A coupling is the size of eQVzz/h, for the isotope's tabulated quadrupole moment Q (Stone, IAEA, INDC(NDS)-0833, 2021). A site's number counts its element's sites in the structure's order."], "caution": "Some of these results are doubtful; see the notes after them.", "values": {"sites": {"Ba1": {"Vzz_1e21_V_per_m2": -5.53, "asymmetry": 0.0, "isotope": "137Ba", "quadrupole_coupling_size_MHz": 31.6, "highest_NQR_line_MHz": 15.8}, "Ba2": {"Vzz_1e21_V_per_m2": 13.2, "asymmetry": 0.13, "isotope": "137Ba", "quadrupole_coupling_size_MHz": 75.3, "highest_NQR_line_MHz": 37.7}, "Cu": {"Vzz_1e21_V_per_m2": -6.84, "asymmetry": 0.16, "Vzz_axis": "along a", "isotope": "63Cu", "quadrupole_coupling_size_MHz": 36.4, "highest_NQR_line_MHz": 18.3}, "Si": {"Vzz_1e21_V_per_m2": -2.47, "asymmetry": 0.62}}}, "structure": {"cell": {"a": 4.441, "b": 5.304, "c": 10.547}, "sites": [["Ba", "2a", 0, 0, 0], ["Ba", "2b", 0.5, 0, 0.3107], ["Cu", "2a", 0, 0, 0.6842], ["Si", "2b", 0.5, 0, 0.6263]], "relaxed_in": "r²SCAN", "starting_structure": "a calculated one from the Alexandria database"}, "ground_state": {"method": "r²SCAN", "program": "dft", "energy_above_hull_meV_per_atom": 47, "magnetic_order": "none"}, "notes_on_the_results": {"notes": ["By Löwdin's projections, Cu's d orbitals hold 9.72 electrons, and dxy + dx²−y² − (dxz + dyz)/2 − dz² is +0.09, with z along the axis of Vzz. These counts move charge from anions to cations, so they compare only between sites with like neighbours, and to about 0.03 electron. A positive imbalance makes Vzz more positive, but uneven p orbitals, which aren't counted, often outweigh it.", "At Ba1, Ba2 and Si, a coarser mesh of k-points may change the gradient by up to a quarter, or by 0.04 × 10²¹ V/m² where it is small.", "The remaining notes are on the crystal's structure and ground state.", "Another structure of this formula, one from OQMD in space group R3m, lies 28 meV per atom below the crystal."]}, "run_times": {"this_property": ["r²SCAN single point with electric field gradients, 2 runs (4 atoms): 13 s (3,072 k-points) and 76 s (8,192 k-points) on 16 vCPUs.", "r²SCAN single point (4 atoms, 1,800 k-points): 66 s on 4 vCPUs (Intel Xeon).", "Together these used 28 vCPU-minutes."]}}